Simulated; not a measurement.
{"formula": "C10H12O4S", "space_group": "P2_1", "property": "relaxed structure and formation energy", "method": {"name": "r²SCAN+rVV10", "program": "dft", "known_error": "On molecular and organic crystals with hydrogen in our tests, none with a Hubbard U, it put 14 formation energies 0.1 eV per atom below their measured enthalpies, and made volumes 5% too small, on average. Its competing phases and elements may have used any of our builds. Put on one zero, their energies agreed within 0.13 meV per atom in nine of ten, but about one magnetic run in fifty ended in another state."}, "notes": ["The hull is built from a list of measured and predicted phases of these elements, in the same method. Most of those were relaxed by a learned potential and then loosely by DFT, which in a few left the potential's cell as it was.", "The formation energy leaves out zero-point energy, which matters with so much hydrogen.", "The cohesive energy is relative to free atoms, and not to free molecules.", "An organic compound can lie far above the hull and still keep, since its bonds change only over high barriers.", "The groups are judged by their atoms' distances, and leave out bonds to metals.", "A label such as C1 counts that element's sites, in the structure's order.", "The formation energy is relative to graphite, H₂ molecules, O₂ molecules and orthorhombic S₈.", "Our list of phases has no other structure of this formula, so none was compared.", "In a crystal of molecules, the gap in r²SCAN+rVV10 was typically 35 to 45% narrower than by G₀W₀ in our tests."], "structure": {"cell": {"a": 8.658, "b": 5.634, "c": 11.131, "beta": 111.13}, "sites": [["C", "2a", -0.0004, 0, 0.116], ["C", "2a", 0.0903, 0.2206, 0.3586], ["C", "2a", 0.1011, 0.038, 0.4457], ["C", "2a", 0.1848, 0.0051, 0.153], ["C", "2a", 0.2051, 0.405, 0.3866], ["C", "2a", 0.2305, 0.0413, 0.5642], ["C", "2a", 0.3328, 0.4063, 0.5062], ["C", "2a", 0.3455, 0.2255, 0.5945], ["C", "2a", 0.4164, 0.2343, 0.1588], ["C", "2a", 0.4466, 0.4278, 0.077], ["H", "2a", 0.0092, 0.8976, 0.4212], ["H", "2a", 0.0389, 0.3248, 0.8644], ["H", "2a", 0.0644, 0.5473, 0.985], ["H", "2a", 0.1951, 0.5432, 0.3164], ["H", "2a", 0.2413, 0.8998, 0.6327], ["H", "2a", 0.3927, 0.5953, 0.0914], ["H", "2a", 0.3932, 0.3804, 0.9753], ["H", "2a", 0.4231, 0.5487, 0.5301], ["H", "2a", 0.4463, 0.2292, 0.6869], ["H", "2a", 0.4676, 0.0648, 0.1448], ["H", "2a", 0.4657, 0.2768, 0.2616], ["H", "2a", 0.4202, 0.9517, 0.8971], ["O", "2a", 0.0863, 0.9398, 0.8544], ["O", "2a", 0.2151, 0.6061, 0.7771], ["O", "2a", 0.2376, 0.2084, 0.1219], ["O", "2a", 0.273, 0.8411, 0.2073], ["S", "2a", 0.0712, 0.7099, 0.7932]], "relaxed_in": "r²SCAN+rVV10", "before_relaxation": {"source": "a measured one from the Crystallography Open Database", "space_group": "P2_1", "cell": {"a": 8.881, "b": 5.807, "c": 11.528, "beta": 111.58}, "sites": [["C", "2a", 0.0099, 0, 0.1268], ["C", "2a", 0.0946, 0.2283, 0.3571], ["C", "2a", 0.1001, 0.0592, 0.4434], ["C", "2a", 0.1901, 0.0054, 0.1587], ["C", "2a", 0.209, 0.4026, 0.3849], ["C", "2a", 0.2227, 0.066, 0.5597], ["C", "2a", 0.3302, 0.406, 0.5027], ["C", "2a", 0.3365, 0.2407, 0.589], ["C", "2a", 0.4132, 0.2227, 0.1537], ["C", "2a", 0.4405, 0.4165, 0.0818], ["H", "2a", 0.015, 0.9517, 0.421], ["H", "2a", 0.021, 0.3497, 0.856], ["H", "2a", 0.051, 0.5317, 0.959], ["H", "2a", 0.201, 0.5137, 0.324], ["H", "2a", 0.229, 0.9437, 0.616], ["H", "2a", 0.387, 0.5537, 0.091], ["H", "2a", 0.394, 0.3757, 0.996], ["H", "2a", 0.407, 0.5277, 0.518], ["H", "2a", 0.419, 0.2447, 0.67], ["H", "2a", 0.449, 0.0697, 0.152], ["H", "2a", 0.449, 0.2607, 0.239], ["H", "2a", 0.449, 0.9547, 0.896], ["O", "2a", 0.0662, 0.9322, 0.8536], ["O", "2a", 0.2033, 0.6262, 0.7808], ["O", "2a", 0.2386, 0.1963, 0.1224], ["O", "2a", 0.2764, 0.8521, 0.2126], ["S", "2a", 0.0593, 0.7147, 0.7926]]}}, "values": {"formation_energy_eV_per_atom": -0.319, "energy_above_hull_meV_per_atom": 203, "cohesive_energy_eV_per_atom": 4.75, "band_gap_eV": 4.49, "gap_is_direct": false, "least_direct_gap_eV": 4.51, "density_g_per_cm3": 1.5, "volume_Å3_per_atom": 9.38, "magnetic_order": "none", "covalent_groups_of_non_metals_per_formula_unit": {"C10H12O4S": 1}, "dimensions_of_bonding": 0, "is_polar": true, "nearest_neighbours_Å": {"C–H": 1.08, "C–O": 1.21, "C–C": 1.39, "O–S": 1.45}, "neighbours": {"C1": "2 H at 1.09 Å (110° apart), 1 C at 1.50 Å and 1 S at 1.80 Å (C–C–S 112°)", "C2": "2 C at 1.39 Å (122° apart) and 1 S at 1.76 Å", "C3, C5, C6, C7 and C8": "1 H at 1.08 Å and 2 C at 1.39 Å (C–C–C 118 to 120°)", "C4": "2 O at 1.21 and 1.32 Å (125° apart) and 1 C at 1.50 Å", "C9": "2 H at 1.09 Å (108° apart), 1 O at 1.46 Å and 1 C at 1.50 Å (O–C–C 107°)", "C10": "3 H at 1.09 Å and 1 C at 1.50 Å", "H1, H2, H3, H4, H5, H6, H7, H8, H9, H10, H11 and H12": "1 C at 1.08 to 1.09 Å", "O1 and O2": "1 S at 1.45 Å", "O3": "2 C at 1.32 and 1.46 Å (116° apart)", "O4": "1 C at 1.21 Å", "S": "2 O at 1.45 Å (119° apart) and 2 C at 1.76 and 1.80 Å"}, "lowest_mixture_of_other_formulas": [{"formula": "H2O", "space_group": "R-3", "share_of_atoms": 0.444, "formation_energy_eV_per_atom": -1.067, "structure_is_from": "the Materials Project"}, {"formula": "C", "share_of_atoms": 0.333}, {"formula": "CH4", "space_group": "I-43m", "share_of_atoms": 0.185, "formation_energy_eV_per_atom": -0.258, "structure_is_from": "the Materials Project"}, {"formula": "S", "share_of_atoms": 0.037}], "energy_above_that_mixture_meV_per_atom": 203}, "measured": ["Measured at 298 K: a = 8.881 Å, b = 5.807 Å, c = 11.528 Å and β = 111.58° (Ding et al., Acta Crystallographica E, 2004; COD 2203172). The relaxed volume is 8.4% smaller. In the measured cell, the relaxed fractional coordinates put every atom but H within 0.19 Å of its measured place, and every H within 0.31 Å. A measured place of H is often rough, above all where it was found with X-rays, which hardly see H and put it too near the atom that it is bonded to."], "notes_on_the_results": {"notes": ["DFT reaches this structure both by itself and after a learned potential has taken the relaxation's first steps. No distortion of lower symmetry was looked for, except any that an order of spins or orbitals brings, so the crystal may be unstable against one.", "Its volume ends 8% smaller than in the measured structure from which it began. The calculation leaves out thermal and zero-point expansion.", "The strongest bonds, judged by their lengths, form separate C₁₀H₁₂O₄S groups, and the shortest contact between those is H–O at 2.22 Å. Between atoms other than H it is C–O at 3.09 Å.", "No moments survive from a start with parallel spins.", "The band gap is indirect, from a point near k = (0.52, 0.45, −0.28) to a point near k = (0.01, 0.41, 0.11). The least direct gap lies at a point near k = (0.24, 0.43, −0.15). Here k is in the reciprocal axes of the conventional cell."]}, "run_times": {"relaxation_and_ground_state": ["The learned potential PET-MAD, first guess at the structure, which DFT may not use (54 atoms): 20 s on 4 vCPUs (Intel Xeon).", "r²SCAN+rVV10 single point, 2 runs (54 atoms, 24 k-points, spin-polarised): 18 to 22 s each on 16 vCPUs (AMD EPYC).", "r²SCAN+rVV10 relaxation, 3 runs (54 atoms): from 28 s (96 k-points, 2 steps) to 47 s (24 k-points, 15 steps) on 16 vCPUs (AMD EPYC), summing to 1.8 min.", "r²SCAN+rVV10 single point with band energies, 5 runs (54 atoms, 24 k-points): from 12 s (bands at 10 k-points) to 25 s (bands at 63 k-points) on 16 vCPUs (AMD EPYC), summing to 93 s.", "Together these used 65 vCPU-minutes."]}}